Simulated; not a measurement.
{"formula": "C10H28Cl4P4Si", "space_group": "P-1", "property": "orbital make-up of the electronic states", "method": {"name": "r²SCAN+rVV10, with Löwdin's projections of the states", "program": "our DFT code", "known_error": "In our tests on 61 crystals, our DFT code and VASP agreed within 0.05 eV on a centre and 1 point on a share nine times in ten, but another choice of orbitals often changes a share by 10 to 60% of itself, and typically moves a centre by 0.1 eV, or by 0.3 for an early metal's d and 0.7 for a metal's p."}, "notes": ["Our DFT code projects the states on free atoms' orbitals, made orthogonal by Löwdin's method, and our own script averages over energy, so counts and shares are approximate.", "A shell's centre is the mean energy of the middle 80% of its filled states, over all its element's atoms, and its marks are the means around their 10% and 90% points. Its count includes its share of the bonds, so a formally empty shell has one too.", "Energies are from the valence-band top, and states are counted down to −12 eV, or −17 for Si 3p, C 2p, P 3p and Cl 3p. A shell may have gaps between its marks, so its centre is a mean and needn't be a level. Weight in a distant band can pull a mark far out, and the centre too.", "The shares of the highest filled and the lowest empty state are means over any states that are degenerate with them. Those within 0.3 eV can differ, since a flatter band nearby can outweigh that state.", "The remaining notes are on the crystal's structure and ground state.", "In a crystal of molecules, the gap in r²SCAN+rVV10 was typically 35 to 45% narrower than by G₀W₀ in our tests."], "caution": "Some of these results are doubtful; see the notes after them.", "values": {"filled_shells": {"Si 3p": {"electrons_per_atom": 2.2, "centre_eV": null, "lower_mark_eV": null, "upper_mark_eV": -2.9}, "C 2p": {"electrons_per_atom": 3.6, "centre_eV": -4.79, "lower_mark_eV": null, "upper_mark_eV": -2.8}, "P 3p": {"electrons_per_atom": 2.9, "centre_eV": null, "lower_mark_eV": null, "upper_mark_eV": -0.1}, "H 1s": {"electrons_per_atom": 0.6, "centre_eV": -4.95, "lower_mark_eV": -7.1, "upper_mark_eV": -3.0}, "Cl 3p": {"electrons_per_atom": 5.5, "centre_eV": -2.22, "lower_mark_eV": -4.8, "upper_mark_eV": -1.0}}, "shares_within_0.3_eV_of_the_valence_band_top_percent": {"P 3p": 60, "C 2p": 13, "H 1s": 9, "Cl 3p": 3, "the rest": 15}, "shares_within_0.3_eV_of_the_conduction_band_bottom_percent": {"Cl 3p": 20, "P 3p": 16, "H 1s": 7, "C 2p": 3, "the rest": 54}, "shares_of_the_highest_filled_state_percent": {"P 3p": 60, "C 2p": 14, "H 1s": 8, "Cl 3p": 2, "the rest": 15}, "shares_of_the_lowest_empty_state_percent": {"Cl 3p": 19, "P 3p": 16, "H 1s": 10, "C 2p": 2, "the rest": 54}}, "structure": {"cell": {"a": 6.585, "b": 8.539, "c": 8.982, "alpha": 89.91, "beta": 89.89, "gamma": 92.82}, "sites": [["Si", "1a", 0, 0, 0], ["C", "2i", -0.0193, 0.3613, 0.1754], ["C", "2i", 0.1863, 0.3405, 0.5517], ["C", "2i", 0.2753, 0.1573, 0.3009], ["C", "2i", 0.3536, 0.315, 0.0209], ["C", "2i", 0.4289, 0.7799, 0.4784], ["P", "2i", 0.1568, 0.2126, 0.1282], ["P", "2i", 0.3872, 0.3253, 0.411], ["H", "2i", 0.0462, 0.3771, 0.5006], ["H", "2i", 0.099, 0.6047, 0.9248], ["H", "2i", 0.0659, 0.463, 0.2215], ["H", "2i", 0.1308, 0.685, 0.7442], ["H", "2i", 0.1553, 0.2295, 0.6101], ["H", "2i", 0.1658, 0.0848, 0.366], ["H", "2i", 0.2367, 0.4295, 0.6326], ["H", "2i", 0.293, 0.3453, 0.9123], ["H", "2i", 0.3113, 0.825, 0.5503], ["H", "2i", 0.3572, 0.6979, 0.3991], ["H", "2i", 0.3977, 0.0826, 0.2682], ["H", "2i", 0.4032, 0.4207, 0.0816], ["H", "2i", 0.4813, 0.2401, 0.0047], ["H", "2i", 0.4973, 0.1231, 0.5837], ["Cl", "2i", 0.1489, 0.8247, 0.1426], ["Cl", "2i", 0.2549, 0.9942, 0.8356]], "relaxed_in": "r²SCAN+rVV10", "starting_structure": "a calculated one from the Materials Project"}, "ground_state": {"method": "r²SCAN+rVV10", "program": "our DFT code", "energy_above_hull_meV_per_atom": 34, "magnetic_order": "none"}, "notes_on_the_results": {"notes": ["Part of Si 3p lies far down, among the s bands, which pull its lower mark down to −14.9 eV, and can pull its centre too, which comes out at −7.17 eV, so neither is given as a value.", "Part of P 3p lies far down, among the s bands, which pull its lower mark down to −11.9 eV, and can pull its centre too, which comes out at −3.98 eV, so neither is given as a value.", "Part of C 2p lies far down, among the s bands, which pull its lower mark down to −7.3 eV, so that isn't given as a value.", "The rest of the states lies in shells that aren't named, such as most elements' outer s, or in no orbital, as between the atoms. At the conduction-band bottom it is so large that the named shells are a poor description."]}, "run_times": {"this_property": ["Our DFT code, r²SCAN+rVV10 single point with density of states (47 atoms, 36 k-points, 441-point k-mesh for the density of states): 61 s on 16 vCPUs (AMD EPYC)."]}}